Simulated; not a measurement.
{"material": "amorphous Sn₇₂Ge₁₉In₉ oxide", "family": "amorphous oxide semiconductors", "design": {"base": "Sn", "second": "Ge", "second_percent": 19, "third": "In", "third_percent": 9, "fourth": null, "fourth_percent": 0}, "nominal_atomic_percent": {"Ge": 6.43, "In": 3.05, "O": 66.16, "Sn": 24.37}, "method": "One cell of this glass, which learned potentials quenched from the melt and DFT then relaxed. One cell's values scatter about the glass's. Springs kept the hot anions from pairing. So fast a quench leaves more disorder than a real glass has, and the composition may really crystallise or unmix. VASP then calculated the cells in r²SCAN+rVV10 at one k-point, without spin. A cell counts as relaxed if no force is over 0.15 eV/Å. A learned potential proposes how the ions follow a strain or a field, and directions in which it slides are pinned. That can leave one cell's modulus a fifth too high. The moduli are Voigt's averages, an upper bound. Neighbours are counted within 1.32 times the cation's usual distance to its three nearest anions, and their means are over the cations. The mean bond length averages each kind of bond's median. The formation energy is from the elements' crystals and molecules, whose runs had their own cutoff and k-meshes, with no correction. The electrons' responses are plain r²SCAN's. The spectrum is of independent electrons on a finer mesh, with the empty bands raised by HSE06's shift. Tauc's line is fitted where α is 30,000 to 200,000 per cm, and no gap is given where it ends well below the cells' lowest transitions. The index is at 633 nm, from ε∞ in a finite field, with that spectrum's dispersion.", "check_against_measurements": {"summary": "Against measurements on dense films and bulk glasses of oxides and oxynitrides, this method's mean error, and its root-mean-square error in a change, were: density 1% low and 5% (45 cases); Young's modulus 18% low and 21% (29 cases); index 1% high and 3% (34 cases); dielectric constant κ 3% low and 37% (76 cases); Tauc gap 13% low and 23% (31 cases, and 1 with no value). Over amorphous materials of all sorts, they were 1% high and 2% for 50 bond lengths, and 1% high and 13% for 53 coordination numbers. No formation energy or thermal conductivity was compared.", "properties": {"density": {"bar": "met", "least_change_taken_as_resolved": "12%"}, "Young's modulus": {"bar": "missed, with an error in a change of 21% (23% among films), against a bar of 11% and 64% for predicting no change", "least_change_taken_as_resolved": "26%"}, "refractive index": {"bar": "missed, with an error in a change of 4.1% among films, against a bar of 3.5% and 19% for predicting no change", "least_change_taken_as_resolved": "7%"}, "dielectric constant κ": {"bar": "missed, with an error in a change of 37% (45% among films), against a bar of 15% and 90% for predicting no change", "least_change_taken_as_resolved": "57%"}, "mean bond length": {"bar": "missed, with an error in a change of 2.7% among films, against a bar of 2% and 22% for predicting no change", "least_change_taken_as_resolved": "4%"}, "mean coordination number": {"bar": "missed, with an error in a change of 13% (15% among films), against a bar of 10% and 69% for predicting no change", "least_change_taken_as_resolved": "17%"}}}, "atoms_in_the_cell": {"Ge": 6, "In": 4, "O": 66, "Sn": 24}, "density_g_per_cm3": 6.24, "youngs_modulus_gpa": 117.073, "mean_coordination": 5.824, "mean_bond_length_angstrom": 2.058, "formation_energy_ev_per_atom": -1.723, "bulk_modulus_gpa": 106.856, "shear_modulus_gpa": 44.434, "failures": [], "structure_from_the_learned_potential": {"cubic_cell_side_angstrom": 10.854, "positions_angstrom": {"Ge": [[5.416, 10.43, 1.118], [10.617, 7.498, 1.224], [0.453, 3.929, 5.505], [3.63, 3.618, 0.227], [7.541, 8.453, 5.062], [6.372, 5.916, 6.522]], "In": [[2.364, 6.842, 10.429], [7.499, 7.008, 1.049], [5.846, 10.258, 6.915], [5.956, 5.451, 9.54]], "O": [[4.13, 9.915, 10.681], [9.379, 2.931, 7.243], [4.758, 0.462, 5.505], [8.242, 1.65, 4.389], [1.505, 0.122, 0.523], [5.044, 3.636, 1.506], [0.193, 2.123, 5.586], [7.323, 1.053, 7.354], [7.436, 4.817, 0.232], [6.395, 9.021, 0.666], [6.766, 7.665, 6.455], [3.08, 1.955, 0.1], [8.205, 2.317, 1.287], [10.165, 0.531, 7.708], [8.031, 5.482, 5.71], [2.35, 3.85, 1.556], [0.816, 6.034, 1.029], [4.005, 3.417, 6.978], [0.452, 6.566, 3.805], [6.143, 0.826, 10.665], [1.794, 9.743, 3.801], [10.46, 10.323, 5.276], [2.721, 4.701, 9.946], [1.858, 9.662, 8.755], [7.822, 4.465, 3.117], [4.179, 8.202, 5.098], [9.203, 6.637, 2.208], [10.439, 3.599, 1.55], [4.422, 0.574, 8.305], [9.167, 7.802, 4.736], [1.733, 4.195, 4.284], [4.491, 6.905, 10.38], [5.511, 5.356, 5.09], [1.957, 0.086, 6.261], [1.292, 8.259, 6.149], [9.848, 8.493, 7.753], [6.852, 9.683, 8.742], [2.804, 7.488, 2.266], [9.015, 10.443, 10.118], [7.084, 7.318, 9.692], [2.826, 5.734, 6.072], [4.501, 8.772, 7.815], [1.201, 8.385, 0.26], [6.611, 8.33, 3.609], [10.812, 8.863, 2.358], [2.597, 1.092, 2.759], [4.208, 9.651, 2.367], [7.629, 10.054, 5.707], [3.804, 5.417, 3.374], [10.843, 2.387, 10.202], [5.778, 6.447, 2.1], [0.029, 1.405, 2.834], [5.702, 0.92, 2.24], [1.258, 3.808, 7.232], [10.531, 5.449, 6.106], [2.295, 6.766, 8.354], [9.353, 7.614, 10.846], [9.922, 4.913, 9.23], [5.07, 3.573, 9.91], [7.862, 2.675, 9.658], [2.894, 2.138, 5.012], [7.18, 5.044, 7.904], [4.889, 5.983, 7.687], [5.11, 3.065, 4.088], [10.074, 4.013, 4.153], [2.077, 1.712, 8.45]], "Sn": [[5.372, 8.549, 9.654], [3.394, 1.417, 6.842], [1.874, 5.568, 2.714], [3.678, 4.189, 5.062], [8.928, 0.928, 6.056], [8.688, 8.672, 9.293], [9.252, 5.819, 4.09], [5.856, 4.697, 3.106], [4.631, 7.77, 3.242], [9.17, 2.663, 2.989], [9.309, 3.736, 10.734], [4.382, 1.222, 3.694], [0.25, 8.518, 4.388], [2.822, 0.273, 9.683], [0.538, 9.772, 7.303], [6.483, 2.76, 0.389], [1.249, 0.798, 4.435], [7.671, 0.723, 9.279], [3.19, 7.656, 6.712], [2.051, 9.484, 1.813], [9.107, 4.896, 7.414], [1.184, 2.073, 1.235], [2.92, 4.875, 7.926], [0.2, 2.32, 8.206]]}}, "structure_relaxed_by_dft": {"cubic_cell_side_angstrom": 10.85, "positions_angstrom": {"Ge": [[5.424, 10.42, 1.117], [10.602, 7.491, 1.22], [0.455, 3.937, 5.515], [3.645, 3.607, 0.225], [7.545, 8.449, 5.066], [6.368, 5.919, 6.519]], "In": [[2.349, 6.835, 10.412], [7.487, 7.0, 1.051], [5.837, 10.244, 6.91], [5.953, 5.442, 9.532]], "O": [[4.133, 9.911, 10.673], [9.378, 2.953, 7.247], [4.76, 0.454, 5.497], [8.242, 1.664, 4.395], [1.5, 0.121, 0.528], [5.05, 3.616, 1.509], [0.195, 2.125, 5.599], [7.314, 1.065, 7.343], [7.44, 4.82, 0.238], [6.396, 9.001, 0.662], [6.766, 7.675, 6.47], [3.094, 1.942, 0.094], [8.21, 2.317, 1.296], [10.15, 0.535, 7.711], [8.031, 5.502, 5.702], [2.358, 3.847, 1.549], [0.804, 6.016, 1.021], [4.002, 3.413, 6.977], [0.463, 6.567, 3.805], [6.155, 0.827, 10.667], [1.79, 9.751, 3.791], [10.444, 10.327, 5.268], [2.738, 4.693, 9.936], [1.858, 9.647, 8.756], [7.814, 4.46, 3.123], [4.164, 8.199, 5.089], [9.194, 6.622, 2.206], [10.448, 3.606, 1.565], [4.422, 0.566, 8.303], [9.173, 7.806, 4.738], [1.731, 4.187, 4.278], [4.476, 6.895, 10.374], [5.509, 5.358, 5.084], [1.953, 0.085, 6.262], [1.279, 8.257, 6.147], [9.835, 8.494, 7.749], [6.839, 9.683, 8.738], [2.795, 7.477, 2.273], [9.013, 10.435, 10.107], [7.073, 7.307, 9.669], [2.821, 5.733, 6.059], [4.489, 8.763, 7.807], [1.195, 8.378, 0.259], [6.615, 8.284, 3.612], [10.8, 8.854, 2.36], [2.598, 1.111, 2.752], [4.206, 9.637, 2.359], [7.621, 10.061, 5.695], [3.801, 5.412, 3.366], [0.006, 2.41, 10.201], [5.763, 6.433, 2.086], [0.033, 1.411, 2.844], [5.715, 0.904, 2.255], [1.262, 3.816, 7.245], [10.537, 5.466, 6.116], [2.271, 6.758, 8.342], [9.335, 7.624, 10.843], [9.911, 4.954, 9.241], [5.085, 3.558, 9.9], [7.889, 2.678, 9.659], [2.891, 2.135, 5.013], [7.177, 5.037, 7.898], [4.881, 5.98, 7.682], [5.113, 3.059, 4.093], [10.065, 4.019, 4.166], [2.066, 1.694, 8.439]], "Sn": [[5.358, 8.538, 9.644], [3.394, 1.414, 6.841], [1.867, 5.559, 2.708], [3.678, 4.188, 5.058], [8.917, 0.924, 6.054], [8.665, 8.665, 9.283], [9.249, 5.824, 4.088], [5.852, 4.688, 3.105], [4.626, 7.756, 3.236], [9.173, 2.669, 2.994], [9.327, 3.757, 10.739], [4.382, 1.224, 3.691], [0.247, 8.522, 4.383], [2.821, 0.271, 9.681], [0.533, 9.77, 7.306], [6.501, 2.763, 0.383], [1.243, 0.802, 4.44], [7.674, 0.727, 9.265], [3.176, 7.654, 6.707], [2.049, 9.468, 1.805], [9.108, 4.918, 7.418], [1.201, 2.07, 1.248], [2.927, 4.875, 7.918], [0.199, 2.322, 8.201]]}}, "run_times": ["melt and quench on the learned potential PET-MAD-S 1.6 (with VASP's single points, to correct its pressure), 6 runs (100 to 101 atoms): 2,878 to 8,739 s each on 16 vCPUs (AMD EPYC).", "r²SCAN+rVV10 relaxation in VASP, 6 runs (100 to 101 atoms): 686 to 2,070 s each on 16 vCPUs (AMD EPYC).", "r²SCAN response to a field in VASP, 4 runs (100 to 101 atoms): 1,957 to 3,974 s each on 16 vCPUs (AMD EPYC).", "r²SCAN+rVV10 force constants in VASP, 4 runs (100 to 101 atoms): 1,345 to 2,458 s each on 16 vCPUs (AMD EPYC).", "r²SCAN+rVV10 elastic constants in VASP, 6 runs (100 to 101 atoms): 2,161 to 3,521 s each on 16 vCPUs (AMD EPYC).", "HSE06 levels in VASP, 4 runs (100 to 101 atoms): 218 to 537 s each on 16 vCPUs (AMD EPYC, Intel Xeon).", "r²SCAN optical spectrum in VASP, 4 runs (100 to 101 atoms): 1,413 to 1,981 s each on 16 vCPUs (AMD EPYC, Intel Xeon)."]}